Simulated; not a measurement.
{"formula": "WPd4Pt", "space_group": "P2/m", "property": "optical response and colour of a metal", "method": {"name": "r²SCAN", "program": "dft", "known_error": "In our tests on 21 metals, its reflectance near 633 nm missed the measured one by 4 percentage points in the median, but by 19 to 28 in copper, TiN and AuAl₂, and in an earlier test by 38 in VN."}, "notes": ["The spectrum is that of independent particles, without local fields or spin–orbit coupling. The free electrons' damping isn't calculated, but taken as 0.1 eV. The transitions between bands are smeared by 0.1 eV, and their lifetimes, which would smooth peaks and dips, are left out.", "A reflectance is a flat surface's at normal incidence, and the colour is that of its mirror reflection in daylight. They and ε are means over polarisations. The film is free-standing and has that mean ε, and the sunlight is AM1.5G. The sphere is far smaller than the wavelength, and a value for a range is a mean over photon energy.", "The lowest plasmon is taken as the first energy at which ε₁ rises through zero with an ε₂ under 2, or under 5 if that zero is sharp."], "values": {"unscreened_plasma_energy_of_free_electrons_eV": 5.08, "least_unscreened_plasma_energy_over_polarisations_eV": 3.16, "polarisation_of_plasmon_and_onset": "in the direction in which the crystal conducts best", "lowest_plasmon_eV": null, "interband_onset_eV": null, "reflectance_percent": {"450 nm": 67, "550 nm": 67, "633 nm": 68, "650 nm": 68}, "permittivity_at_633_nm": {"ε1": -10, "ε2": 32}, "interband_ε2": {"0.5 eV": 117, "0.75 eV": 82, "1 eV": 59, "1.25 eV": 48, "1.5 eV": 39, "2 eV": 32, "3 eV": 16, "5 eV": 6.5}, "plasmonic_quality_−ε1/ε2_at_633_nm": 0.31, "colour_CIELAB": {"L*": 86, "a*": 1, "b*": 1, "C*": 1}, "sunlight_absorbed_by_an_opaque_piece_percent": 29, "daylight_through_a_10_nm_film_percent": 14, "width_of_hyperbolic_range_eV": 0.0, "absorption_of_a_small_sphere_in_water_um2_per_um3": {"400 to 700 nm": 10, "700 to 1350 nm": 2.8}, "mean_interband_ε2_from_800_to_2500_nm": 65}, "structure": {"cell": {"a": 4.815, "b": 2.767, "c": 6.759, "beta": 90.68}, "sites": [["W", "1a", 0, 0, 0], ["Pd", "2m", 0.323, 0, 0.3285], ["Pd", "2n", 0.165, 0.5, 0.6719], ["Pt", "1e", 0.5, 0.5, 0]], "relaxed_in": "r²SCAN", "starting_structure": "a calculated one from the Alexandria database"}, "ground_state": {"method": "r²SCAN", "program": "dft", "energy_above_hull_meV_per_atom": 75, "magnetic_order": "none"}, "notes_on_the_results": {"notes": ["The free electrons' plasma energy is 5.08 eV (6.4 along b, 5.1 at 9° from a and 3.2 nearly perpendicular to the ab plane). The plasmon is given for light polarised in the direction in which the crystal conducts best. That polarisation's ε₁ first rises through zero at 8.80 eV, but with an ε₂ of 2.3 that is too damped to count as a plasmon. With such a loss a zero counts only if its width is under a fifth of its energy, and this one's width is 2.69 eV. That polarisation has no plasmon up to 24 eV.", "For light polarised in the direction in which the crystal conducts best, the ε₂ of the transitions between bands is already over 1 at 0.3 eV, the lowest energy that is looked at, so no onset is given.", "At 633 nm, depending on the polarisation, the reflectance runs from 65 to 73%, a contrast of 7 points by the unrounded values.", "The absorption of a small sphere of it in water has no strong, clear peak between 0.5 and 5 eV, but rises to 82 μm² per μm³ by 5 eV. The sphere's plasmon needs ε₁ near −3.5 and a small ε₂.", "From 0.33 eV to 1.73 eV, ε₁ is negative for one polarisation and positive for another. But to count as hyperbolic it has to be larger in size than ε₂ in both, and no such range is 0.05 eV wide. Within that stretch it comes nearest at 0.68 eV, where ε is −87 + 109i along b and 32 + 79i nearly perpendicular to the ab plane."]}, "run_times": {"this_property": ["r²SCAN single point with independent-particle optics (6 atoms, 640 k-points, 160-point k-mesh for the optics, 114 bands, k·p interpolation between the k-points): 2.0 min on 4 vCPUs (Intel Xeon)."]}}